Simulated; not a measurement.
{"step": "Sc(CH3C(O)CHC(CH2)O)(acac)2* → Sc(acac)2* + CH3C(O)CHC(CH2)O*", "abbreviations": {"acac": "acetylacetonate, C5H7O2"}, "face": "ScSi(010)", "about": "Part of a network of reactions for the thermal atomic layer deposition of ScSi on itself. The slab was cut from the crystal at rev-vdW-DF2's lattice (a = 3.975, b = 9.870, c = 3.658 Å), and is 7.6 Å thick, with its lowest 50% of atoms held and Sc and Si outermost. In rev-vdW-DF2 it had the lowest surface energy of 26 endings of 9 low-index faces that aren't polar, each in its smallest cell, at chemical potentials midway between those of the film's equilibria with its two neighbouring solids. In rev-vdW-DF2's tests of this slab with Cl, CO and an adatom, a finer k-mesh than the energies' moved an energy of adsorption by up to 0.01 eV (0.6%), a wider cell (where the site was the same) by 0.007 eV (0.3%), and more held layers by 0.02 eV (1.1%), where the percentages are of those energies' mean size. Its low work function can bring the program's warning of density in the vacuum, but 7.5 Å more vacuum moved the energies of HN(CH₃)₂, CH₃ and Br by at most 0.001 eV (0.1% of their binding).", "method": "Plane-wave PAW DFT in our DFT code. rev-vdW-DF2 made the structures and vibrations, from starts that learned potentials proposed, and r²SCAN+rVV10, optB88-vdW and RPBE are single points on those structures. optB88-vdW is close kin to rev-vdW-DF2, so their agreement shows little, and RPBE has no dispersion, so it binds large fragments too weakly. A star marks what is adsorbed. Each fragment is alone in its cell on a clean face, where a film that grows is crowded and rough. Energies are electronic, with no zero-point energy unless they say so. The slab is Sc44Si44, with its lowest 44 atoms held, in a cell of 1.60 nm² by 27.5 Å, with a dipole correction. Its k-mesh is 2×2 shifted for structures and 2×2 shifted for energies, which are extrapolated from a Gaussian smearing of 0.2 eV. Each energy had a search for lower electronic states. rev-vdW-DF2's also tested for a magnet, and the other methods have spin only where it found one. Wavenumbers are with the slab held still, so by the reduced mass the stretch of a bond to one of its atoms is too low, by up to about half where that atom is much the lighter. Reactants and products are each at their lowest found, and apart, from runs that aren't among those timed here. Atoms count as bonded within 1.22 times the sum of their covalent radii plus 0.1 Å, and hollows of different stacking aren't told apart.", "search": "The learned potential PET-MAD began 32 scans, and refined the lowest, which it also tried at 24 other places. Another learned potential climbed from 32 copies of the lowest tops. DFT tried 3 of the lowest paths, and a lower one may exist. Moves between sites and conformers are taken to be faster than the step. One calculator jumped between all these structures, which is the likely cause of any warning on its trajectory's energy.", "known_errors": ["Against 15 barriers of small molecules on Ru, Rh, Ir and NiAl, derived from measurements (three are those of functionals that match molecular beams, one of them RPBE), the mean absolute error was 0.41 eV (46% of the mean size) in rev-vdW-DF2, 0.50 (55%) in r²SCAN+rVV10, 0.35 (39%) in optB88-vdW and 0.16 (18%) in RPBE. On average rev-vdW-DF2 put the 7 from the gas 0.56 eV (77%) too low, the 5 splittings on the surface 0.29 eV (31%) too low and the 3 recombinations 0.28 eV (22%) too high. In rev-vdW-DF2, 29 differences between them of over 0.2 eV (0.87 on average) were 58% off, and 86% had the right sign. So rev-vdW-DF2 missed our pass mark (0.2 eV and 25%, with differences under 50% off and 85% right in sign). RPBE met it. Trends between faces are barely tested. No measured case had a halogen, a precursor or a large ligand, or was on Mo or a silicide.", "In all 26 whole reactions that were checked against tabulated enthalpies (of metal halides, carbonyls and RuO₄), all four methods put the way from the gaseous precursor to the film too far uphill, by a mean 1.6 to 1.9 eV a molecule (47% to 57% of the mean size). Their spread doesn't show this error, and how it's shared among the steps is unknown.", "A random 162 steps were searched again on PET-MAD alone, about three times as hard and from another seed. In rev-vdW-DF2 its top was over 0.1 eV lower (about 14% of a typical barrier) in 24, and that much higher in 11. Only 10 of the lower ones were converged saddles that lead to the products, and those were at most 0.5 eV lower.", "As a test of the program alone, VASP made r²SCAN+rVV10 single points on the same structures for 1099 steps of smaller fragments without spin. Its barriers differed from our DFT code's by a mean 0.004 eV (0.6% of their mean size), and by at most 0.03."], "outcome": "The top is a saddle that was converged on DFT's forces, with a negative curvature along its mode. DFT relaxations from its two sides gave the structures before and after it. Those could stop at 0.05 eV/Å, so either may be a shelf and no true minimum.", "top_above_the_reactants_eV": {"rev-vdW-DF2": 0.8, "r²SCAN+rVV10": 0.96, "optB88-vdW": 0.83, "RPBE": 0.62, "range": "0.34 eV, 42% of their mean size (0.16 eV without RPBE)"}, "reaction_energy_eV": {"rev-vdW-DF2": -0.99, "r²SCAN+rVV10": -0.99, "optB88-vdW": -0.93, "RPBE": -1.01, "range": "0.08 eV, 8% of their mean size (0.06 eV without RPBE)", "signs": "agree"}, "rates": {"about": "By transition-state theory, at kT/h over the highest in free energy of the top and the two sides, with no tunnelling, diffusion or count of equivalent paths. Where two fragments meet, a constant is per site, and is to be multiplied by both coverages. The adsorbate's atoms vibrate harmonically on a rigid slab, with imaginary modes and those under 50 cm⁻¹ raised to that, which understates the entropy of what is loosely bound.", "°C": [200, 300, 400], "forward": {"rev-vdW-DF2_zero_point_change_to_the_top_eV": -0.02, "rev-vdW-DF2_prefactor_over_the_top_at_300_°C_per_s": "5.0e+12", "log10_rate_constant_per_s": {"rev-vdW-DF2": [4.4, 5.9, 6.9], "r²SCAN+rVV10": [2.7, 4.5, 5.7], "optB88-vdW": [4.1, 5.6, 6.7], "RPBE": [6.3, 7.4, 8.2], "range": [3.6, 2.9, 2.5], "range_without_RPBE": [1.7, 1.4, 1.2]}}, "backward": {"rev-vdW-DF2_zero_point_change_to_the_top_eV": -0.01, "rev-vdW-DF2_prefactor_over_the_top_at_300_°C_per_s": "3.2e+13", "log10_rate_constant_per_s": {"rev-vdW-DF2": [-5.5, -2.1, 0.2], "r²SCAN+rVV10": [-7.2, -3.6, -1.0], "optB88-vdW": [-5.2, -1.9, 0.4], "RPBE": [-3.8, -0.8, 1.4], "range": [3.4, 2.8, 2.4], "range_without_RPBE": [2.0, 1.7, 1.4]}}}, "in_rev-vdW-DF2": {"apart": {"Sc(CH3C(O)CHC(CH2)O)(acac)2*": "Sc to 4 Sc and 1 Si; C to 1 Sc (×3); O to 1 Sc (×5)", "Sc(acac)2*": "Sc to 4 Sc and 1 Si; O to 1 Sc (×4); C to 1 Sc", "CH3C(O)CHC(CH2)O*": "C to 1 Sc; O to 1 Sc (×2)"}, "along_the_path": {"before": {"eV_against_the_top_on_the_structures_mesh": -0.54, "parting_Sc1–O14_Å": 2.15, "bonded": "Sc to 4 Sc and 1 Si; O to 2 Sc; C to 1 Sc; O to 1 Sc (×5)"}, "top": {"eV_against_the_top_on_the_structures_mesh": 0.0, "parting_Sc1–O14_Å": 4.12, "bonded": "Sc to 3 Sc and 1 Si; C to 1 Sc (×2); O to 2 Sc; O to 1 Sc (×5)"}, "after": {"eV_against_the_top_on_the_structures_mesh": -0.37, "parting_Sc1–O14_Å": 5.07, "bonded": "Sc to 3 Sc and 1 Si; C to 1 Sc (×2); O to 2 Sc (×3); O to 1 Sc (×3)"}}, "at_the_top": {"bonds_to_the_slab_Å": {"Sc1–Si(s)": [2.78], "Sc1–Sc(s)": [3.17, 3.32, 3.5], "C2–Sc(s)": [2.53], "C5–Sc(s)": [2.57], "O6–Sc(s)": [2.18, 2.19], "O14–Sc(s)": [2.07], "O20–Sc(s)": [2.01], "O28–Sc(s)": [1.99], "O34–Sc(s)": [2.03], "O42–Sc(s)": [2.02]}, "own_bonds_Å": {"C2–C5": 1.39, "C5–O6": 1.35, "C5–C7": 1.44, "C7–C9": 1.38, "C9–C10": 1.51, "C9–O14": 1.31, "Sc1–C19": 2.39, "C15–C19": 1.51, "Sc1–O20": 2.16, "C19–O20": 1.37, "C19–C21": 1.42, "C21–C23": 1.39, "C23–C24": 1.51, "C23–O28": 1.32, "Sc1–C33": 2.34, "C29–C33": 1.5, "Sc1–O34": 2.22, "C33–O34": 1.36, "Sc1–C35": 2.42, "C33–C35": 1.42, "Sc1–C37": 2.38, "C35–C37": 1.41, "C37–C38": 1.49, "Sc1–O42": 2.1, "C37–O42": 1.36}, "bader_charge_e": -2.98, "bader_charges_e": {"Sc1": 1.59, "C2": -0.25, "C5": 0.54, "O6": -1.21, "C7": -0.07, "C9": 0.66, "C10": 0.02, "O14": -1.22, "C15": 0.02, "C19": 0.38, "O20": -1.24, "C21": -0.04, "C23": 0.65, "C24": 0.02, "O28": -1.23, "C29": 0.04, "C33": 0.41, "O34": -1.25, "C35": -0.1, "C37": 0.45, "C38": 0.04, "O42": -1.24}, "work_function_eV": {"clean": 2.94, "with_it": 3.04}, "d_band_centre_of_the_bonded_atoms_when_clean_eV": 1.38, "largest_move_of_a_slab_atom_Å": 0.51, "wavenumbers_cm-1": "17 40 62 63 65 75 83 92 96 103 113 124 133 136 151 158 161 169 175 178 188 189 195 197 210 219 224 244 251 259 273 302 314 337 354 359 380 392 401 420 426 427 442 482 487 517 518 546 565 608 614 621 650 695 705 768 793 836 860 889 901 902 913 948 971 981 984 991 996 997 1002 1004 1010 1012 1016 1130 1139 1148 1201 1243 1275 1287 1292 1305 1318 1339 1349 1351 1352 1357 1361 1382 1397 1406 1408 1411 1414 1422 1428 1430 1439 1446 1487 1502 1508 1544 2854 2880 2883 2888 2893 2904 2941 2946 2956 2965 2999 3013 3021 3022 3023 3030 3059 3079 3084 3126", "structure_Å": "Sc1 0.00 0.00 2.25; C2 6.47 1.72 2.73; H3 7.37 1.59 3.33; H4 6.15 2.75 2.53; C5 5.55 0.69 2.58; O6 4.54 0.95 1.72; C7 5.65 -0.61 3.18; H8 6.43 -0.76 3.93; C9 4.76 -1.63 2.95; C10 4.85 -2.93 3.71; H11 4.96 -3.79 3.01; H12 3.92 -3.12 4.26; H13 5.70 -2.95 4.41; O14 3.79 -1.60 2.06; C15 0.93 -1.86 4.42; H16 1.54 -2.78 4.51; H17 1.64 -1.07 4.10; H18 0.54 -1.59 5.42; C19 -0.19 -2.07 3.44; O20 0.23 -2.14 2.14; C21 -1.43 -2.63 3.87; H22 -1.67 -2.39 4.91; C23 -2.37 -3.44 3.24; C24 -3.65 -3.80 3.94; H25 -4.51 -3.42 3.36; H26 -3.71 -3.39 4.96; H27 -3.77 -4.89 3.98; O28 -2.25 -3.97 2.03; C29 1.72 2.36 4.29; H30 2.65 1.98 3.85; H31 1.65 2.02 5.33; H32 1.79 3.46 4.28; C33 0.53 1.91 3.49; O34 0.60 2.13 2.15; C35 -0.68 1.46 4.07; H36 -0.66 1.34 5.15; C37 -1.83 0.95 3.44; C38 -3.02 0.43 4.18; H39 -3.22 -0.62 3.89; H40 -3.91 1.02 3.93; H41 -2.87 0.47 5.27; O42 -1.91 0.85 2.09; Si(s) 0.50 0.08 -0.48; Sc(s) 0.12 -2.58 0.18; Sc(s) 0.76 2.75 0.23; Sc(s) -2.23 0.68 0.10; Sc(s) 5.96 1.68 0.25; Sc(s) 3.37 -0.38 0.43; Sc(s) -2.76 -4.62 0.23"}}, "notes": ["Whatever has over nine atoms other than H is in a wider cell than the rest. Each energy is taken against its own cell's clean slab."], "doubts": ["Some of these results are doubtful; see the notes after them."], "notes_on_the_results": {"doubts": ["On a rigid slab the saddle has no imaginary mode, so its lowest one is left out of the rates."]}, "run_times": ["a search for a fragment's poses with the learned potential PET-MAD (130 atoms): 1,708 s on 16 vCPUs (Intel Xeon).", "a search for a step's saddles with the learned potential PET-MAD (130 atoms): 2,422 s on 16 vCPUs (AMD EPYC).", "rev-vdW-DF2 search for a saddle and its ends in our DFT code, with the learned potential PET-MAD choosing the steps, 2 runs (130 atoms): 1,309 to 1,488 s each on 16 vCPUs (AMD EPYC, Intel Xeon).", "rev-vdW-DF2 relaxation of a slab in our DFT code (88 atoms): 95 s on 16 vCPUs (Intel Xeon).", "rev-vdW-DF2 single point on a slab in our DFT code, with a search for lower electronic states, 3 runs (88 to 130 atoms): 34 to 350 s each on 16 vCPUs (AMD EPYC).", "r²SCAN+rVV10 single point on a slab in our DFT code, with a search for lower electronic states, 2 runs (88 to 130 atoms): 173 to 304 s each on 16 vCPUs (Intel Xeon).", "optB88-vdW single point on a slab in our DFT code, with a search for lower electronic states, 2 runs (88 to 130 atoms): 49 to 158 s each on 16 vCPUs (AMD EPYC, Intel Xeon).", "RPBE single point on a slab in our DFT code, with a search for lower electronic states, 2 runs (88 to 130 atoms): 48 to 57 s each on 16 vCPUs (AMD EPYC, Intel Xeon).", "searches for saddles and their ends with a learned potential, and not DFT (130 atoms): 40 s on one shared H100.", "rev-vdW-DF2 force constants of an adsorbate by finite differences in our DFT code, 7 runs (130 atoms): 1,018 to 2,024 s each on 16 vCPUs (AMD EPYC, Intel Xeon)."]}